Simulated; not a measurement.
{"formula": "Ca2ScAlS5", "space_group": "Cmc2_1", "property": "orbital make-up of the electronic states", "method": {"name": "r²SCAN, with Löwdin's projections of the states", "program": "our DFT code", "known_error": "In our tests on 61 crystals, our DFT code and VASP agreed within 0.05 eV on a centre and 1 point on a share nine times in ten, but another choice of orbitals often changes a share by 10 to 60% of itself, and typically moves a centre by 0.1 eV, or by 0.3 for an early metal's d and 0.7 for a metal's p."}, "notes": ["Our DFT code projects the states on free atoms' orbitals, made orthogonal by Löwdin's method, and our own script averages over energy, so counts and shares are approximate.", "A shell's centre is the mean energy of the middle 80% of its filled states, over all its element's atoms, and its marks are the means around their 10% and 90% points. Its count includes its share of the bonds, so a formally empty shell has one too.", "Energies are from the valence-band top, and states are counted down to −17 eV. A shell may have gaps between its marks, so its centre is a mean and needn't be a level. Weight in a distant band can pull a mark far out, and the centre too.", "The shares of the highest filled and the lowest empty state are means over any states that are degenerate with them. Those within 0.3 eV can differ, since a flatter band nearby can outweigh that state.", "The rest of the states lies in shells that aren't named, such as most elements' outer s, or in no orbital, as between the atoms. Most metals' empty p shells aren't projected on, so their neighbours' counts and shares take in part of that weight.", "The empty d shell of Ca is projected on for the shares, and not for the counts.", "The d shells of Ca and Sc are wide enough to take in part of the neighbours' states, so their weight in the filled states can be too high.", "The remaining notes are on the crystal's structure and ground state.", "The gap in r²SCAN is typically 20 to 30% too narrow, by our tests."], "structure": {"cell": {"a": 3.767, "b": 16.714, "c": 12.063}, "sites": [["Ca", "4a", 0, 0.1108, 0], ["Ca", "4a", 0, 0.131, 0.3512], ["Sc", "4a", 0, 0.2111, 0.6424], ["Al", "4a", 0, 0.4412, 0.2402], ["S", "4a", 0, 0.0476, 0.6347], ["S", "4a", 0, 0.2879, 0.9995], ["S", "4a", 0, 0.311, 0.2926], ["S", "4a", 0, 0.3583, 0.6694], ["S", "4a", 0, 0.4973, 0.9006]], "relaxed_in": "r²SCAN", "starting_structure": "a calculated one from the Alexandria database"}, "values": {"filled_shells": {"Sc 3d": {"electrons_per_atom": 1.6, "centre_eV": null, "lower_mark_eV": null, "upper_mark_eV": -0.9}, "Al 3p": {"electrons_per_atom": 1.7, "centre_eV": null, "lower_mark_eV": null, "upper_mark_eV": -2.1}, "S 3p": {"electrons_per_atom": 5.0, "centre_eV": -1.94, "lower_mark_eV": -3.8, "upper_mark_eV": -0.6}}, "shares_within_0.3_eV_of_the_valence_band_top_percent": {"S 3p": 92, "Sc 3d": 3, "Ca 3d": 3, "the rest": 2}, "shares_within_0.3_eV_of_the_conduction_band_bottom_percent": {"Sc 3d": 65, "Ca 3d": 19, "S 3p": 7, "Al 3p": 1, "the rest": 8}, "shares_of_the_highest_filled_state_percent": {"S 3p": 95, "Sc 3d": 2, "Ca 3d": 1, "the rest": 2}, "shares_of_the_lowest_empty_state_percent": {"Sc 3d": 59, "Ca 3d": 27, "S 3p": 5, "the rest": 9}}, "ground_state": {"method": "r²SCAN", "program": "our DFT code", "energy_above_hull_meV_per_atom": 28, "magnetic_order": "none"}, "notes_on_the_results": {"notes": ["Part of Sc 3d lies far down, among the s bands, which pull its lower mark down to −8.9 eV, and can pull its centre too, which comes out at −2.42 eV, so neither is given as a value.", "Part of Al 3p lies far down, among the s bands, which pull its lower mark down to −12.4 eV, and can pull its centre too, which comes out at −6.61 eV, so neither is given as a value."]}, "run_times": {"this_property": ["Our DFT code, r²SCAN single point with density of states, 2 runs (18 atoms, 147 k-points, 1,125-point k-mesh for the density of states): 71 to 80 s each on 16 vCPUs (AMD EPYC).", "Of these, the runs added for the analysis of the shells (methods run: r²SCAN) used 21 vCPU-minutes.", "Of these, the runs added for the analysis of the band edges (methods run: r²SCAN) used 19 vCPU-minutes.", "A calculation may also rest on runs that weren't added for it."]}}